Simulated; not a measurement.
{"formula": "Dy", "space_group": "P6_3/mmc", "property": "relaxed structure and ground state", "method": {"name": "r²SCAN", "program": "our DFT code", "in_general": "The crystal is relaxed with density functional theory in our DFT code, a plane-wave PAW code, using r²SCAN, a meta-GGA functional, with spin. DFT starts from a learned potential's guess (PET-MAD or PET-OMat) where that lies near the starting structure, and from the starting structure too where the guess goes far. A few collinear magnetic orders are tried wherever a moment survives, and the relaxation keeps the starting symmetry unless such an order lowers it. All this is at 0 K, for perfectly ordered crystals, without zero-point energy, spin–orbit coupling, a Hubbard U or long-range dispersion forces.", "caveats": ["The steps are smaller in alloys. The energy above competing phases mostly cancels these steps. A frozen 4f shell overstates the lanthanides' contraction. In our r²SCAN tests against measured cells, insulators' volumes were typically 2% too large with Pr or Nd and 1 to 2% too small with Dy to Tm, against 0.5% too large with Y, La or Lu.", "Our PAW files hold the 4f electrons of Dy in the core, as those of a trivalent ion, so its 4f moments and levels are left out unless a method treats that shell by name."]}, "notes": ["Dy is calculated as trivalent, with its 4f electrons held in the core, so their moment and levels are left out. Its PAW file is pslibrary's, regenerated by Quantum ESPRESSO 7.5's atomic code with an added f projector that was set by agreement with VASP."], "caution": "Some of these results are doubtful; see the notes after them.", "structure": {"cell": {"a": 3.599, "c": 5.75}, "sites": [["Dy", "2c", "1/3", "2/3", 0.25]], "relaxed_in": "r²SCAN", "starting_structure": "a measured one from the Crystallography Open Database", "before_relaxation": {"space_group": "P6_3/mmc", "cell": {"a": 3.59, "c": 5.647}, "sites": [["Dy", "2c", "1/3", "2/3", 0.25]]}}, "values": {"volume_Å3_per_atom": 32.26, "density_g_per_cm3": 8.37, "formation_energy_eV_per_atom": 0.0, "band_gap_eV": 0.0, "magnetic_order_without_4f_moments": "ferromagnetic", "net_spin_moment_without_4f_moments_μB_per_formula_unit": 0.59, "largest_atomic_spin_moment_without_4f_moments_μB": 0.35}, "measured": ["Measured at an unlisted temperature: a = 3.590 Å and c = 5.647 Å (Spedding et al., Acta Crystallographica, 1956; COD 9010993). The relaxed volume is 2.3% larger."], "notes_on_the_results": {"notes": ["Relaxed Dy: space group P6_3/mmc, 2 atoms in the primitive cell, 32.26 Å³ per atom, 8.37 g/cm³", "Neighbours: Dy has 12 Dy (6 at 3.55 and 6 at 3.60 Å) [anticuboctahedron].", "Formation energy: 0.000 eV per atom, from hcp Dy (space group P6_3/mmc, with weak ferromagnetic 5d moments in r²SCAN; another order or stacking of that metal may lie slightly lower).", "Holding 4f in the core leaves false steps in formation energy. Beyond La's own error against measurement, our sesquioxides in plain r²SCAN are bound too weakly by 0.4 eV for each Pr, 0.25 for Nd and 0.1 for Sm, and too strongly for Dy, Ho and Tm. The steps are smaller in alloys. The energy above competing phases mostly cancels these steps. A frozen 4f shell overstates the lanthanides' contraction. In our r²SCAN tests against measured cells, insulators' volumes were typically 2% too large with Pr or Nd and 1 to 2% too small with Dy to Tm, against 0.5% too large with Y, La or Lu.", "Magnetism: undecided, since the lowest states are too close to rank with confidence. One has opposed spins and no net moment, and the results here are for another, which is ferromagnetic, with a net moment of 0.59 μB per formula unit (μ₀M = 0.215 T). The moments within atomic spheres, whose radii are about 0.4 of each atom's shortest bond and so grow with it, are Dy 0.35 μB. DFT often gives a metal weak moments that the real one lacks, so these may not be real. Dy's 4f moment is left out, since its 4f electrons are held in the core.", "This is the lowest state found from seven collinear starts. On the structure relaxed from parallel spins, rougher runs with fewer k-points give the states these energies in meV per Dy, by the share of Dy–Dy pairs that are opposed: parallel, 0; half at 3.55 Å (0.2 μB on Dy), +2.1; no moments, +23. With each relaxed and with the full k-points, the best other state lies 1.2 meV per Dy higher.", "Band gap (r²SCAN): none, so it is a metal. The density of states at the Fermi level, averaged over about 0.1 eV, is 0.87 per eV per atom. Its spin polarisation is 1%, in favour of the minority spin."], "on_the_method": {"caveats": ["Holding 4f in the core leaves false steps in formation energy. Beyond La's own error against measurement, our sesquioxides in plain r²SCAN are bound too weakly by 0.4 eV for each Pr, 0.25 for Nd and 0.1 for Sm, and too strongly for Dy, Ho and Tm."]}}, "run_times": {"this_calculation": ["Our DFT code, r²SCAN single point (2 atoms, 196 k-points, spin-polarised): 14 s on 4 vCPUs (AMD EPYC).", "Our DFT code, r²SCAN single point, 13 runs: from 1 s (2 atoms, 1,152 k-points, light settings) to 3.9 min (4 atoms, 576 k-points, spin-polarised, light settings) on 16 vCPUs (Intel Xeon), summing to 11 min.", "Our DFT code, r²SCAN relaxation, 7 runs (spin-polarised): from 27 s (2 atoms, 4,332 k-points, 3 steps) to 77 s (4 atoms, 2,166 k-points, 6 steps) on 16 vCPUs (Intel Xeon), summing to 5.5 min.", "Our DFT code, r²SCAN single point with band energies (2 atoms, 4,332 k-points, bands at 259 k-points, spin-polarised): 26 s on 16 vCPUs (Intel Xeon).", "Together these used 4.6 vCPU-hours."]}}